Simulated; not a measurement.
{"formula": "MgCdO2", "space_group": "R3m", "property": "point defect", "of": {"defect": "Mg vacancy"}, "method": {"name": "HSE06 supercell at one k-point, with the atoms held where r²SCAN left them after a search in PBEsol, and corrected for its size", "program": "VASP 6.6.1, with our DFT code for the band gap and the permittivities, and pydefect 0.10.1 for the correction", "known_error": "This sort of defect wasn't checked systematically, but donors' levels deeper than 0.1 eV were 0.3 eV from measured ones on average, and anion vacancies' 0.5 eV; it binds localised holes less deeply than our study in r²SCAN, by up to 2 eV in the widest gaps."}, "notes": ["Charges from +2 to −2 were calculated, in a supercell of 64 atoms whose images lie 9.6 Å apart. There, at one mean-value k-point, away from Γ, VASP relaxed 37 defect structures with PBEsol, and then, with r²SCAN, the best at each charge that the defect held. A relaxation stops, often at its first step in the second functional, once it is predicted to gain under 4 meV more in the first or 8 meV in the second, and that gain is counted. One that runs out of steps may have up to 50 meV left. The size correction (after Kumagai and Oba) uses a static permittivity of 7.1 to 8.0 by axis.", "VASP then ran HSE06 on six of the defect's structures and on the perfect cell, with the atoms held. Those are the states that were stable in r²SCAN or might become so, and the hybrid hasn't tested any other charge. The valence-band top is the perfect cell's highest level, moved by r²SCAN's step from its k-point to the true top, and the gap of 2.2 eV is HSE06's by our DFT code.", "Only the nearest neighbours are listed, so longer bonds may be left out.", "The remaining notes are on the crystal's structure and ground state.", "The gap of an oxide of Zn, Cd, In or tetravalent Sn in r²SCAN is often half the real one."], "caution": "Some of these results are doubtful; see the notes after them.", "values": {"host_band_gap_eV": 2.17, "stable_charges": null, "transition_levels": [{"charges": "+2/+1", "above_valence_band_eV": 0.08, "below_conduction_band_eV": 2.09}, {"charges": "+1/-1", "above_valence_band_eV": null, "below_conduction_band_eV": null}, {"charges": "-1/-2", "above_valence_band_eV": 1.35, "below_conduction_band_eV": 0.82}]}, "structure": {"cell": {"a": 3.37, "c": 17.02}, "sites": [["Mg", "3a", 0, 0, 0], ["Cd", "3a", 0, 0, 0.4965], ["O", "3a", 0, 0, 0.3676], ["O", "3a", 0, 0, 0.8858]], "relaxed_in": "r²SCAN", "starting_structure": "a calculated one from the Alexandria database"}, "ground_state": {"method": "r²SCAN", "program": "our DFT code", "energy_above_hull_meV_per_atom": 153, "magnetic_order": "none"}, "notes_on_the_results": {"notes": ["The study in r²SCAN has these doubts. The closed shell at a charge of 0 came out unstable beside a stable open one, from whose structure it wasn't started. So a lower form or spin of it may have been missed, and its energy and levels aren't settled. That charge may be the lowest in mid-gap, so the energy there isn't settled. Whether the perfect crystal traps a hole as deeply isn't known. The hybrid ran only on its structures, so a level beside a charge of 0 isn't settled here either.", "A hybrid can put a charge's structures and spins in another order than r²SCAN does, and tends to favour bonds between anions. So any other one that r²SCAN had relaxed was to be repeated too, if by r²SCAN's differences of energy it would come within 0.2 eV of being stable in HSE06, or within 0.8 eV where it has more such bonds than r²SCAN's choice. That added one run, at a charge of +2. For the charge of +2, a state with one more such bond and no unpaired electron lies 0.20 eV below the first one that HSE06 ran, and takes its place. r²SCAN had put it 0.29 eV above its own choice.", "As the Fermi level rises through the gap, the defect's charge seems to go from +2 to +1, then −1, then −2. (+2/+1) lies 0.08 eV above the valence-band top and 2.09 eV below the conduction-band bottom. (+1/−1) isn't settled, and came out 0.83 eV above the valence-band top and 1.34 eV below the conduction-band bottom. It takes more than one electron at once (negative U), and there the charge 0 lies 0.27 eV higher. (−1/−2) lies 1.35 eV above the valence-band top and 0.82 eV below the conduction-band bottom.", "Counting from the valence-band top, the study from r²SCAN's energies, in the same gap, has (+2/+1) at 0.25 eV; (+1/−1) unsettled at 0.60 eV; (−1/−2) at 1.61 eV. That study's energy at a charge of −1 isn't plain r²SCAN's, whose self-interaction tends to spread a carrier. The trapped hole's energy is taken from its orbital, as calculated in the same structure without that carrier. Not all of that study's levels are settled.", "At a charge of −2, its 4 nearest O (at first 1.94 to 2.03 Å away) move by 0.1 to 0.5 Å outwards. At a charge of −1, with one unpaired electron and 87% of the atoms' spin on one O, its 4 nearest O (at first 1.94 to 2.03 Å away) move about 0.45 Å outwards. At a charge of +1, with one unpaired electron and 71% of the atoms' spin on one O, one O atom nearby moves 2.2 Å, into the empty site, and then has 1 O at 1.39 Å. At a charge of +2, one O atom nearby moves 2.2 Å, into the empty site, and then has 2 O at 1.44 to 1.53 Å.", "At a charge of +1, HSE06 leaves a force of 1.4 eV/Å, net of any in the perfect cell, on an atom, so that state might gain up to some tenths of an eV by relaxing. With self-interaction taken out, the study in r²SCAN traps a hole 1.61 eV from the valence-band top, at a charge of −1. Methods can differ by half an eV or more on such a carrier, even on one structure.", "At a charge of 0 or above, the vacancy's holes can bond the anions around it in many ways. So further starting structures brought those anions together, or moved one towards the empty site. The most promising new structures, if any, were also relaxed in r²SCAN, and count where it finds them clearly lower. A still lower one isn't ruled out. That near the valence-band top, and at so high a charge, (+2/+1) may not lie in the gap at all, given the error of the correction for the cell's size.", "The remaining notes are on the crystal's structure and ground state.", "Another structure of this formula, one from OQMD in space group R-3m, lies 95 meV per atom below the crystal."]}, "run_times": {"this_property": ["Our DFT code, r²SCAN single point (4 atoms, 196 k-points): 5 s on 4 vCPUs (Intel Xeon).", "Our DFT code, HSE06 single point (4 atoms, 256 k-points): 11 s on 16 vCPUs (Intel Xeon).", "Our DFT code, r²SCAN single point with band energies (4 atoms, 432 k-points, bands at 4 k-points): 5 s on 4 vCPUs (Intel Xeon).", "Our DFT code, r²SCAN DFPT Γ-point phonons, permittivity and Born charges with their ground state (4 atoms, 500 k-points, further k-points of its own for the field's response): 18 s on 16 vCPUs (Intel Xeon).", "pydefect, finite-size charge corrections, 46 runs: 2 to 6 s each on 4 vCPUs, summing to 2.4 min.", "Its runs, timed or not, include those on the perfect crystal, and the semilocal search for the defect's structures."]}}